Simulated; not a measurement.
{"formula": "Mg3CdTe4", "space_group": "P-43m", "property": "point defect", "of": {"defect": "Mg on Cd's site"}, "method": {"name": "HSE06 supercell at one k-point, with the atoms relaxed from where r²SCAN+rVV10 left them after a search in PBEsol, and corrected for its size, with r²SCAN+rVV10's changes of energy in a larger supercell of 96 atoms", "program": "VASP 6.6.1, with our DFT code for the band gap and the permittivities, and pydefect 0.10.1 for the correction", "known_error": "This sort of defect wasn't checked systematically, but donors' levels deeper than 0.1 eV were 0.3 eV from measured ones on average, and anion vacancies' 0.5 eV; those tests had no larger supercell and no relaxation in the hybrid."}, "notes": ["Charges from +2 to −2 were calculated, in a supercell of 48 atoms whose images lie 11.2 Å apart. There, at one mean-value k-point, away from Γ, VASP relaxed 14 defect structures with PBEsol, and then, with r²SCAN+rVV10, the best at each charge that the defect held. A relaxation stops, often at its first step in the second functional, once it is predicted to gain under 4 meV more in the first or 8 meV in the second, and that gain is counted. One that runs out of steps may have up to 50 meV left. The size correction (after Kumagai and Oba) uses a static permittivity of 7.9.", "An electron that might trap itself beside it wasn't sought. Places off the site weren't searched at a charge of 0, and so small an ion may lie lower at one. Only the nearest neighbours are listed, so longer bonds may be left out.", "The remaining notes are on the crystal's structure and ground state.", "The gap in r²SCAN+rVV10 is typically 20 to 30% too narrow, by our tests.", "With spin–orbit coupling a gap in r²SCAN+rVV10 is usually too narrow, so it needn't be nearer the real one than the gap without."], "caution": "Some of these results are doubtful; see the notes after them.", "values": {"host_band_gap_eV": 2.75, "stable_charges": [0], "transition_levels": []}, "structure": {"cell": {"a": 6.458}, "sites": [["Mg", "3c", 0, 0.5, 0.5], ["Cd", "1a", 0, 0, 0], ["Te", "4e", 0.253, 0.253, 0.253]], "relaxed_in": "r²SCAN+rVV10", "starting_structure": "an ordered model of a disordered alloy, made by putting other elements into a structure from the Materials Project or the Crystallography Open Database and relaxing it with the learned potential PET-OMat"}, "ground_state": {"method": "r²SCAN+rVV10", "program": "our DFT code", "energy_above_hull_meV_per_atom": 2, "magnetic_order": "none"}, "notes_on_the_results": {"notes": ["VASP then relaxed the perfect cell and two of the defect's structures in HSE06, on the same lattice but without dispersion forces. The perfect cell's atoms hardly moved. The valence-band top is the perfect cell's highest level, moved by r²SCAN's step from its k-point to the true top, and the gap of 2.8 eV is HSE06's by our DFT code. These values leave out spin–orbit coupling, which narrows the ground state's gap by 0.26 eV.", "With r²SCAN+rVV10, VASP also relaxed the states that are stable or nearly so in a larger supercell, of 96 atoms whose images lie 15.8 Å apart, and corrected them likewise. That changed their energies by 0.00 eV at 0. HSE06 wasn't run in that cell, and its energies at those charges are given the same changes.", "The defect is neutral at every Fermi level, with no level found in the gap. No positive state was found to be stable in the gap (though the crossing (+2/0) lies only 0.33 eV inside the valence band). No negative state was found to be stable in the gap.", "Counting from the valence-band top, the study from r²SCAN+rVV10's energies, in the same gap, has no level in the gap.", "At a charge of 0, it has 4 Te at 2.80 Å, where Cd had 4 Te at 2.83 Å.", "At a charge of +2 it can rearrange, but the best such structure that was found misses being stable by 0.66 eV where it comes nearest: it has 4 Te at 2.68 to 2.86 Å, where Cd had 4 Te at 2.83 Å, and lies 0.5 Å off the site, and 2 Te atoms have moved 1.0 Å off their sites.", "The defect's own relaxation in HSE06 gained 0.01 eV at +2 and 0.00 eV at 0.", "HSE06 often makes so wide a gap too narrow, by a few tenths of an eV or, in the widest, by over 2 eV, so levels may lie further from one edge or both than is given, and one just inside the true gap may be missed."]}, "run_times": {"this_property": ["Our DFT code, r²SCAN single point, 2 runs (8 atoms): 12 s (32 k-points) and 12 s (128 k-points) on 4 vCPUs (Intel Xeon).", "Our DFT code, r²SCAN single point with band energies, 3 runs (8 atoms): from 7 s (5×5×5 k-mesh, bands at 4 k-points) to 13 s (32 k-points, bands at 19 k-points) on 4 vCPUs (Intel Xeon), summing to 28 s.", "Our DFT code, HSE06 single point (8 atoms, 32 k-points): 16 s on 16 vCPUs (AMD EPYC).", "Our DFT code, r²SCAN DFPT Γ-point phonons, permittivity and Born charges with their ground state (8 atoms, 54 k-points, further k-points of its own for the field's response): 99 s on 4 vCPUs (Intel Xeon 6975P-C).", "pydefect, finite-size charge corrections, 18 runs: 2 to 4 s each on 4 vCPUs, summing to 51 s.", "Its runs, timed or not, include those on the perfect crystal, and the semilocal search for the defect's structures."]}}